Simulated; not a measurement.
{"formula": "SnP2O7", "space_group": "P2_1/c", "property": "effective masses", "method": {"name": "r²SCAN without spin–orbit coupling or phonons, as the bare bands' conductivity masses, averaged over each edge's carriers at 300 K", "program": "The DFT code and BoltzTraP2 26.3.1", "known_error": "We have no test on bands as narrow as its holes', whose masses depend strongly on the functional, and whose real carriers often hop as small polarons, while in our tests the electrons' masses of 12 semiconductors were 8% off HSE06's."}, "notes": ["A carrier's mass is the harmonic mean over directions.", "The distance to the next band is the least at one k-point, among the states within 0.1 eV of the edge.", "Coordinates of k are in the reciprocal axes of the conventional cell.", "The remaining notes are on the crystal's structure and ground state.", "The gap in r²SCAN is typically 20 to 30% too narrow, by our tests."], "values": {"electron_mass_mₑ": 0.7, "electron_masses_by_direction_mₑ": {"at 12° from the normal to the ab plane": 0.61, "along b": 0.74, "at 12° from a": 0.77}, "electron_density_of_states_mass_mₑ": 0.68, "effective_density_of_conduction_states_at_300_K_per_cm3": 1.4e+19, "conduction_bottom_at": "Γ", "distance_to_the_next_conduction_band_eV": 0.54, "hole_mass_mₑ": 7.2, "hole_masses_by_direction_mₑ": {"at 15° from [101]": 5.6, "along b": 7.2, "at 12° from [10−1]": 10}, "hole_density_of_states_mass_mₑ": 8.4, "effective_density_of_valence_states_at_300_K_per_cm3": 6.1e+20, "valence_top_at": "zone-boundary point k = (0.5, 0.5, 0)", "distance_to_the_next_valence_band_eV": 0.0}, "structure": {"cell": {"a": 8.698, "b": 5.074, "c": 13.637, "beta": 114.6}, "sites": [["Sn", "4e", 0.2359, 0.2458, 0.4773], ["P", "4e", 0.1803, 0.742, 0.1196], ["P", "4e", 0.34, 0.7465, 0.3628], ["O", "4e", 0.011, 0.6676, 0.6149], ["O", "4e", 0.1747, 0.0452, 0.586], ["O", "4e", 0.2157, 0.57, 0.8808], ["O", "4e", 0.2538, 0.5848, 0.5598], ["O", "4e", 0.3082, 0.0418, 0.8776], ["O", "4e", 0.3135, 0.7288, 0.7409], ["O", "4e", 0.4797, 0.1645, 0.5752]], "relaxed_in": "r²SCAN", "starting_structure": "a calculated one from the Materials Project"}, "ground_state": {"method": "r²SCAN", "program": "dft", "energy_above_hull_meV_per_atom": 0, "magnetic_order": "none"}, "notes_on_the_results": {"notes": ["Two bands meet at the valence top, to within 5 meV."]}, "run_times": {"this_property": ["r²SCAN single point with band energies, 6 runs (40 atoms, 18 k-points): from 10 s (bands at 12 k-points) to 1.8 min (bands at 320 k-points) on 16 vCPUs (AMD EPYC), summing to 5.3 min.", "BoltzTraP2, band interpolation and Boltzmann transport (40 atoms, 14 bands, 459 irreducible k-points): 15 s on 4 vCPUs (AMD EPYC).", "Together these used 86 vCPU-minutes."]}}